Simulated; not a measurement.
{"material": "YRh₂ on diamond(001)", "family": "contacts to diamond", "design": {"semiconductor": "diamond", "face": "(001)", "contact": "YRh2", "termination": null}, "name": "YRh₂ on diamond(001)", "semiconductor": "diamond", "semiconductor_face": "(001)", "contact": "YRh2", "contact_structure": "relaxed from COD 1537870", "contact_space_group": "Fd-3m", "spin": "none, so any magnetic order is left out", "terminating_element": null, "segregated_element": null, "method": "Periodic cells of alternating semiconductor and contact, each with two interfaces and its own orientation of the contact, which takes the strain. The learned potential PET-MAD chose each cell's endings and arrangement. Our DFT code then relaxed all but the semiconductor's middle in r²SCAN (PAW, 480 eV). A barrier joins r²SCAN's Fermi level to the bulk's HSE06 band edges through the electrostatic potential in that middle, with spin–orbit coupling in the valence edge. It and the interface energy are means of the cell's two interfaces. The interface energy is against the bulk semiconductor and the strained contact, whose strain energy is the learned potential's, at the chemical potentials given, which are in the middle of any range that is left free, and against the pure element for any added atoms. That with no reservoir has each cell at the potentials that favour it least, of those that the two crystals allow. A relaxation has settled once its forces are under 0.12 eV/Å and the next step promises under 0.03 eV, or once they are under 0.35 eV/Å and two steps have gained under 0.03 eV.", "check_against_measurements": {"summary": "This method failed its comparison with measurements on such contacts. Against published hole barriers of 38 contacts on bare or terminated diamond, it was 0.62 eV off (root mean square), and 0.31 eV too high on average. The difference between two contacts or terminations was 0.66 eV off, which ties with the 0.67 eV of predicting none. Compounds and interface energies are unchecked. That comparison came before terminated faces were made to keep their order, and a rerun of most of those cases was no better. The calculated gap is 5.30 eV, against a measured 5.47 (as quoted by Baumann and Nemanich, Journal of Applied Physics 83, 2072, 1998). So these values are this method's, and aren't known to be a real contact's.", "properties": {}}, "notes": ["every interface is clean and at 0 K; the search lets the outer 3 to 4 Å of each crystal mix, which for a reactive metal can take up most or all of the contact, as that may be only 11 Å thick", "the search is short and can miss the lowest arrangement, and the barriers have no image lowering or band bending", "the k-mesh is shifted to leave out the zone's centre, so states at a band's very edge aren't sampled; a negative barrier means that the Fermi level lies in the band, and its size is rough", "VASP supplied the band edges' small steps from the k-mesh to the true extrema, and the spin–orbit shift"], "electron_barrier_eV": 3.94, "hole_barrier_eV": 1.36, "hse06_band_gap_eV": 5.3, "interface_energy_J_per_m2": 3.78, "interface_energy_with_no_reservoir_J_per_m2": 4.09, "values_are": "means over the cells", "cells_without_a_result": 0, "barrier_standard_error_eV": 0.14, "barrier_standard_error_is": "from these cells' scatter", "chemical_potentials_against_the_elements_eV": {"C": 0.0, "Y": -1.18, "Rh": -0.59}, "cells": [{"contact_face": "(110)", "contact_strains_percent": [0.7, -5.0], "area_angstrom2": 38.0, "formula": "C132Rh22Y12", "electron_barrier_eV": 4.08, "hole_barrier_eV": 1.22, "interface_energy_J_per_m2": 3.71, "k_mesh": [6, 4, 1], "largest_force_eV_per_angstrom": 0.218, "relaxation_settled": true, "thickest_mixed_layer_angstrom": 0.0, "contact_atoms": 34, "contact_atoms_over_3.6_angstrom_from_the_semiconductors": 24, "structure_from_the_learned_potential": {"lattice_angstrom": [[5.035, 0.0, 0.0], [0.0, 7.553, 0.0], [-2.504, -0.01, 35.755]], "species": ["Y", "Y", "Rh", "Rh", "Rh", "Rh", "Y", "Rh", "Rh", "Y", "C", "C", "C", "C", "C", "C", "C", "C", "C", "C", "C", "C", "C", "C", "C", "C", "C", "C", "C", "C", "C", "C", "C", "C", "C", "C", "C", "C", "C", "C", "C", "C", "C", "C", "C", "C", "C", "C", "C", "C", "C", "C", "C", "C", "C", "C", "C", "C", "C", "C", "C", "C", "C", "C", "C", "C", "C", "C", "C", "C", "C", "C", "C", "C", "C", "C", "C", "C", "C", "C", "C", "C", "C", "C", "C", "C", "C", "C", "C", "C", "C", "C", "C", "C", "C", "C", "C", "C", "C", "C", "C", "C", "C", "C", "C", "C", "C", "C", "C", "C", "C", "C", "C", "C", "C", "C", "C", "C", "C", "C", "C", "C", "C", "C", "C", "C", "C", "C", "C", "C", "C", "C", "C", "C", "C", "C", "C", "C", "C", "C", "C", "C", "Y", "Rh", "Rh", "Y", "Rh", "Rh", "Rh", "Rh", "Y", "Y", "Rh", "Rh", "Rh", "Y", "Y", "Rh", "Rh", "Rh", "Rh", "Y", "Y", "Rh", "Rh", "Rh"], "cartesian_positions_angstrom": [[5.03, 0.931, -13.428], [2.513, 6.539, -13.392], [3.768, 3.796, -13.287], [1.267, 3.808, -13.283], [2.514, 1.763, -12.117], [5.028, 5.793, -12.043], [0.001, 2.713, -10.83], [1.271, 0.027, -10.617], [3.762, 0.038, -10.608], [2.518, 4.93, -10.458], [0.85, 3.784, -8.868], [4.191, 3.793, -8.868], [0.794, 6.345, -8.839], [4.242, 6.343, -8.837], [4.243, 1.203, -8.812], [0.802, 1.202, -8.814], [1.181, 2.512, -8.057], [3.859, 5.045, -8.054], [3.863, 2.519, -8.058], [1.161, 5.043, -8.056], [1.167, 7.547, -7.97], [3.872, 7.547, -7.968], [2.522, 2.515, -7.23], [2.51, 5.043, -7.214], [2.519, 7.557, -7.178], [5.029, 5.048, -7.044], [5.04, 2.512, -7.045], [5.038, 0.002, -6.985], [2.508, 3.778, -6.294], [2.523, 1.27, -6.275], [2.516, 6.291, -6.274], [-0.006, 3.779, -6.195], [5.039, 6.292, -6.17], [5.037, 1.268, -6.167], [3.756, 3.776, -5.35], [1.264, 3.777, -5.345], [1.276, 1.263, -5.334], [3.765, 6.288, -5.336], [3.766, 1.267, -5.328], [1.273, 6.294, -5.332], [1.274, 5.038, -4.452], [3.761, 5.034, -4.452], [3.763, 2.523, -4.448], [1.273, 2.519, -4.45], [3.764, 7.551, -4.448], [1.272, 0.002, -4.444], [2.518, 0.0, -3.561], [2.518, 2.518, -3.561], [2.518, 5.036, -3.561], [0.0, 0.0, -3.561], [0.0, 2.518, -3.561], [0.0, 5.036, -3.561], [2.518, 1.259, -2.67], [2.518, 3.777, -2.67], [2.518, 6.294, -2.67], [0.0, 1.259, -2.67], [0.0, 3.777, -2.67], [5.036, 6.294, -2.67], [3.777, 6.294, -1.78], [3.777, 1.259, -1.78], [3.777, 3.777, -1.78], [1.259, 6.294, -1.78], [1.259, 1.259, -1.78], [1.259, 3.777, -1.78], [3.777, 7.553, -0.89], [3.777, 2.518, -0.89], [3.777, 5.036, -0.89], [1.259, 7.553, -0.89], [1.259, 2.518, -0.89], [1.259, 5.036, -0.89], [0.0, 5.036, 0.0], [0.0, 0.0, 0.0], [0.0, 2.518, 0.0], [2.518, 5.036, 0.0], [2.518, 0.0, 0.0], [2.518, 2.518, 0.0], [0.0, 6.294, 0.89], [0.0, 1.259, 0.89], [0.0, 3.777, 0.89], [2.518, 6.294, 0.89], [2.518, 1.259, 0.89], [2.518, 3.777, 0.89], [1.259, 3.777, 1.78], [1.259, 6.294, 1.78], [1.259, 1.259, 1.78], [3.777, 3.777, 1.78], [3.777, 6.294, 1.78], [3.777, 1.259, 1.78], [1.259, 5.036, 2.67], [1.259, 7.553, 2.67], [1.259, 2.518, 2.67], [3.777, 5.036, 2.67], [3.777, 7.553, 2.67], [3.777, 2.518, 2.67], [2.518, 2.518, 3.561], [2.518, 5.036, 3.561], [2.518, 0.0, 3.561], [5.036, 2.518, 3.561], [5.036, 5.036, 3.561], [5.036, 0.0, 3.561], [2.519, 6.298, 4.446], [2.515, 3.778, 4.445], [2.521, 1.256, 4.446], [-0.0, 3.778, 4.453], [5.033, 6.297, 4.456], [5.034, 1.256, 4.457], [3.762, 1.25, 5.344], [3.762, 3.772, 5.338], [3.762, 6.298, 5.343], [1.273, 6.296, 5.338], [1.271, 3.771, 5.34], [1.276, 1.247, 5.339], [3.763, 2.509, 6.223], [1.278, 2.505, 6.221], [3.763, 5.04, 6.22], [1.276, 5.04, 6.22], [3.768, 7.55, 6.245], [1.279, 7.547, 6.246], [5.038, 2.503, 7.055], [5.037, 5.031, 7.054], [5.04, 7.54, 7.094], [2.521, 2.502, 7.166], [2.519, 5.034, 7.167], [2.525, -0.006, 7.193], [5.032, 3.766, 7.873], [5.043, 1.261, 7.933], [5.035, 6.272, 7.936], [2.522, 3.768, 8.074], [2.521, 1.259, 8.11], [2.514, 6.283, 8.121], [1.162, 3.763, 8.856], [3.873, 3.764, 8.866], [3.873, 1.262, 8.946], [3.856, 6.288, 8.948], [1.174, 6.282, 8.948], [1.17, 1.252, 8.948], [4.232, 4.977, 9.707], [0.791, 4.971, 9.702], [0.798, 2.558, 9.722], [4.245, 2.56, 9.731], [4.187, 0.007, 9.761], [0.848, -0.001, 9.762], [2.52, 1.142, 11.356], [1.271, 3.795, 11.5], [3.764, 3.794, 11.502], [5.037, 6.477, 11.721], [0.004, 2.001, 12.935], [2.521, 5.525, 13.007], [3.767, 0.017, 14.178], [1.266, 0.009, 14.18], [2.519, 2.751, 14.282], [0.001, 4.697, 14.32], [0.004, 1.869, 15.588], [2.521, 5.687, 15.617], [3.782, 3.774, 16.973], [2.523, 0.964, 16.979], [0.006, 6.591, 16.946], [1.268, 3.771, 16.973], [2.524, 5.653, 18.338], [0.006, 1.878, 18.308], [1.265, -0.002, 19.674], [0.007, 4.74, 19.667], [2.525, 2.814, 19.702], [3.787, -0.006, 19.673], [0.006, 1.911, 21.03], [2.525, 5.648, 21.059]]}, "structure_relaxed_in_r2scan": {"lattice_angstrom": [[5.035, 0.0, 0.0], [0.0, 7.553, 0.0], [-2.516, 0.005, 35.739]], "species": ["Y", "Y", "Rh", "Rh", "Rh", "Rh", "Y", "Rh", "Rh", "Y", "C", "C", "C", "C", "C", "C", "C", "C", "C", "C", "C", "C", "C", "C", "C", "C", "C", "C", "C", "C", "C", "C", "C", "C", "C", "C", "C", "C", "C", "C", "C", "C", "C", "C", "C", "C", "C", "C", "C", "C", "C", "C", "C", "C", "C", "C", "C", "C", "C", "C", "C", "C", "C", "C", "C", "C", "C", "C", "C", "C", "C", "C", "C", "C", "C", "C", "C", "C", "C", "C", "C", "C", "C", "C", "C", "C", "C", "C", "C", "C", "C", "C", "C", "C", "C", "C", "C", "C", "C", "C", "C", "C", "C", "C", "C", "C", "C", "C", "C", "C", "C", "C", "C", "C", "C", "C", "C", "C", "C", "C", "C", "C", "C", "C", "C", "C", "C", "C", "C", "C", "C", "C", "C", "C", "C", "C", "C", "C", "C", "C", "C", "C", "Y", "Rh", "Rh", "Y", "Rh", "Rh", "Rh", "Rh", "Y", "Y", "Rh", "Rh", "Rh", "Y", "Y", "Rh", "Rh", "Rh", "Rh", "Y", "Y", "Rh", "Rh", "Rh"], "cartesian_positions_angstrom": [[5.033, 0.896, -13.436], [2.515, 6.51, -13.396], [3.763, 3.779, -13.299], [1.269, 3.78, -13.3], [2.516, 1.748, -12.112], [5.034, 5.76, -12.056], [0.001, 2.698, -10.808], [1.274, 0.031, -10.606], [3.758, 0.034, -10.605], [2.518, 4.917, -10.397], [0.852, 3.783, -8.87], [4.186, 3.785, -8.872], [0.789, 6.35, -8.829], [4.245, 6.35, -8.828], [4.228, 1.205, -8.824], [0.804, 1.201, -8.822], [1.188, 2.511, -8.067], [3.864, 5.039, -8.048], [3.852, 2.515, -8.065], [1.172, 5.04, -8.049], [1.163, 7.551, -7.963], [3.874, 7.555, -7.964], [2.519, 2.511, -7.238], [2.518, 5.047, -7.219], [2.519, 7.554, -7.184], [5.036, 5.044, -7.046], [5.039, 2.503, -7.067], [5.036, -0.001, -6.974], [2.515, 3.774, -6.308], [2.52, 1.266, -6.284], [2.518, 6.293, -6.277], [-0.002, 3.77, -6.21], [5.036, 6.287, -6.164], [5.036, 1.268, -6.17], [3.763, 3.776, -5.359], [1.268, 3.776, -5.357], [1.275, 1.268, -5.338], [3.762, 6.288, -5.331], [3.763, 1.269, -5.337], [1.275, 6.29, -5.331], [1.273, 5.032, -4.452], [3.763, 5.03, -4.452], [3.763, 2.523, -4.452], [1.272, 2.522, -4.452], [3.763, 7.556, -4.449], [1.272, 0.004, -4.448], [2.518, 0.0, -3.561], [2.518, 2.518, -3.561], [2.518, 5.036, -3.561], [0.0, 0.0, -3.561], [0.0, 2.518, -3.561], [0.0, 5.036, -3.561], [2.518, 1.259, -2.67], [2.518, 3.777, -2.67], [2.518, 6.294, -2.67], [0.0, 1.259, -2.67], [0.0, 3.777, -2.67], [5.036, 6.294, -2.67], [3.777, 6.294, -1.78], [3.777, 1.259, -1.78], [3.777, 3.777, -1.78], [1.259, 6.294, -1.78], [1.259, 1.259, -1.78], [1.259, 3.777, -1.78], [3.777, 7.553, -0.89], [3.777, 2.518, -0.89], [3.777, 5.036, -0.89], [1.259, 7.553, -0.89], [1.259, 2.518, -0.89], [1.259, 5.036, -0.89], [0.0, 5.036, 0.0], [0.0, 0.0, 0.0], [0.0, 2.518, 0.0], [2.518, 5.036, 0.0], [2.518, 0.0, 0.0], [2.518, 2.518, 0.0], [0.0, 6.294, 0.89], [0.0, 1.259, 0.89], [0.0, 3.777, 0.89], [2.518, 6.294, 0.89], [2.518, 1.259, 0.89], [2.518, 3.777, 0.89], [1.259, 3.777, 1.78], [1.259, 6.294, 1.78], [1.259, 1.259, 1.78], [3.777, 3.777, 1.78], [3.777, 6.294, 1.78], [3.777, 1.259, 1.78], [1.259, 5.036, 2.67], [1.259, 7.553, 2.67], [1.259, 2.518, 2.67], [3.777, 5.036, 2.67], [3.777, 7.553, 2.67], [3.777, 2.518, 2.67], [2.518, 2.518, 3.561], [2.518, 5.036, 3.561], [2.518, 0.0, 3.561], [5.036, 2.518, 3.561], [5.036, 5.036, 3.561], [5.036, 0.0, 3.561], [2.518, 6.298, 4.446], [2.517, 3.777, 4.445], [2.519, 1.255, 4.447], [0.002, 3.776, 4.454], [5.035, 6.298, 4.455], [5.034, 1.256, 4.456], [3.763, 1.25, 5.345], [3.763, 3.777, 5.338], [3.763, 6.294, 5.341], [1.273, 6.296, 5.341], [1.274, 3.774, 5.34], [1.272, 1.251, 5.34], [3.756, 2.509, 6.222], [1.276, 2.506, 6.222], [3.758, 5.042, 6.229], [1.274, 5.041, 6.223], [3.759, 7.546, 6.245], [1.272, 7.55, 6.245], [5.034, 2.514, 7.05], [5.037, 5.04, 7.057], [5.033, 7.546, 7.092], [2.515, 2.514, 7.171], [2.512, 5.04, 7.174], [2.516, -0.002, 7.197], [5.035, 3.775, 7.866], [5.034, 1.268, 7.928], [5.034, 6.278, 7.95], [2.518, 3.776, 8.078], [2.516, 1.267, 8.114], [2.52, 6.289, 8.128], [1.162, 3.777, 8.853], [3.873, 3.779, 8.854], [3.866, 1.266, 8.935], [3.853, 6.291, 8.954], [1.184, 6.288, 8.951], [1.166, 1.264, 8.935], [4.23, 4.981, 9.711], [0.806, 4.98, 9.71], [0.791, 2.574, 9.718], [4.247, 2.575, 9.717], [4.183, 0.01, 9.759], [0.849, 0.006, 9.756], [2.517, 1.142, 11.284], [1.274, 3.81, 11.494], [3.758, 3.813, 11.493], [5.035, 6.476, 11.696], [-0.002, 1.986, 12.943], [2.516, 5.527, 13.0], [3.764, 0.006, 14.187], [1.269, 0.006, 14.187], [2.516, 2.736, 14.283], [-0.002, 4.676, 14.324], [-0.001, 1.818, 15.628], [2.516, 5.691, 15.622], [3.772, 3.759, 16.959], [2.517, 0.94, 16.982], [-0.001, 6.576, 16.961], [1.261, 3.759, 16.959], [2.517, 5.65, 18.314], [-0.001, 1.873, 18.313], [1.255, -0.017, 19.668], [-0.001, 4.717, 19.645], [2.517, 2.8, 19.666], [3.779, -0.017, 19.668], [-0.001, 1.915, 21.005], [2.517, 5.596, 20.999]]}}, {"contact_face": "(100)", "contact_strains_percent": [-5.0, -5.0], "area_angstrom2": 25.4, "formula": "C84Rh12Y7", "electron_barrier_eV": 3.79, "hole_barrier_eV": 1.5, "interface_energy_J_per_m2": 3.85, "k_mesh": [6, 6, 1], "largest_force_eV_per_angstrom": 0.334, "relaxation_settled": true, "thickest_mixed_layer_angstrom": 0.0, "contact_atoms": 19, "contact_atoms_over_3.6_angstrom_from_the_semiconductors": 13, "structure_from_the_learned_potential": {"lattice_angstrom": [[5.035, 0.0, 0.0], [0.0, 5.035, 0.0], [0.005, 2.525, 31.927]], "species": ["Rh", "Rh", "Y", "Rh", "Rh", "Y", "C", "C", "C", "C", "C", "C", "C", "C", "C", "C", "C", "C", "C", "C", "C", "C", "C", "C", "C", "C", "C", "C", "C", "C", "C", "C", "C", "C", "C", "C", "C", "C", "C", "C", "C", "C", "C", "C", "C", "C", "C", "C", "C", "C", "C", "C", "C", "C", "C", "C", "C", "C", "C", "C", "C", "C", "C", "C", "C", "C", "C", "C", "C", "C", "C", "C", "C", "C", "C", "C", "C", "C", "C", "C", "C", "C", "C", "C", "C", "C", "C", "C", "C", "C", "Y", "Rh", "Rh", "Y", "Rh", "Rh", "Y", "Rh", "Rh", "Y", "Rh", "Rh", "Y"], "cartesian_positions_angstrom": [[1.266, 2.514, -12.914], [3.761, 2.515, -12.919], [-0.004, -0.0, -12.18], [2.516, 1.253, -10.845], [2.516, 3.786, -10.844], [-0.003, 2.519, -10.19], [1.749, 1.244, -8.819], [3.287, 3.792, -8.82], [1.743, 3.797, -8.821], [3.29, 1.239, -8.825], [3.673, 2.514, -8.024], [1.356, 0.004, -8.028], [1.362, 2.52, -8.028], [3.682, 5.037, -8.023], [0.001, -0.008, -7.218], [-0.002, 2.512, -7.203], [2.518, 0.008, -7.014], [2.517, 2.521, -7.018], [5.036, 3.776, -6.28], [0.001, 1.253, -6.28], [2.523, 3.786, -6.173], [2.515, 1.257, -6.169], [3.789, 3.773, -5.332], [1.246, 1.262, -5.337], [3.789, 1.256, -5.336], [1.246, 3.772, -5.336], [3.794, 5.033, -4.45], [1.241, 0.002, -4.45], [3.787, 2.513, -4.452], [1.246, 2.514, -4.447], [2.518, 2.518, -3.561], [2.518, 0.0, -3.561], [0.0, 2.518, -3.561], [0.0, 0.0, -3.561], [2.518, 3.777, -2.67], [2.518, 1.259, -2.67], [0.0, 3.777, -2.67], [0.0, 1.259, -2.67], [3.777, 1.259, -1.78], [3.777, 3.777, -1.78], [1.259, 1.259, -1.78], [1.259, 3.777, -1.78], [3.777, 2.518, -0.89], [3.777, 5.036, -0.89], [1.259, 2.518, -0.89], [1.259, 5.036, -0.89], [0.0, 0.0, 0.0], [0.0, 2.518, 0.0], [2.518, 0.0, 0.0], [2.518, 2.518, 0.0], [0.0, 1.259, 0.89], [0.0, 3.777, 0.89], [2.518, 1.259, 0.89], [2.518, 3.777, 0.89], [1.259, 3.777, 1.78], [1.259, 1.259, 1.78], [3.777, 3.777, 1.78], [3.777, 1.259, 1.78], [1.259, 0.0, 2.67], [1.259, 2.518, 2.67], [3.777, 0.0, 2.67], [3.777, 2.518, 2.67], [2.518, 2.518, 3.561], [2.518, 0.0, 3.561], [5.036, 2.518, 3.561], [5.036, 0.0, 3.561], [5.038, 3.762, 4.45], [2.517, 3.764, 4.45], [0.004, 1.274, 4.45], [2.523, 1.27, 4.452], [1.258, 3.761, 5.34], [3.782, 1.277, 5.337], [3.777, 3.764, 5.334], [1.264, 1.271, 5.337], [3.78, 5.037, 6.17], [1.258, -0.0, 6.175], [1.258, 2.515, 6.286], [3.776, 2.522, 6.285], [5.035, 5.036, 7.011], [2.521, -0.002, 7.016], [2.518, 2.514, 7.209], [-0.002, 2.518, 7.216], [2.519, 1.149, 8.029], [-0.001, 3.875, 8.028], [2.516, 3.881, 8.028], [-0.0, 1.162, 8.028], [3.797, 0.772, 8.829], [3.794, 4.262, 8.826], [1.241, 0.773, 8.828], [1.24, 4.263, 8.828], [2.519, 2.517, 10.199], [3.781, 5.034, 10.847], [1.253, 0.001, 10.852], [0.005, 2.518, 12.185], [2.521, 3.787, 12.917], [2.525, 1.247, 12.92], [0.006, 0.002, 13.997], [1.268, 2.519, 14.96], [3.777, 2.524, 14.96], [2.524, 0.004, 15.964], [0.003, 1.257, 16.97], [0.006, 3.784, 16.971], [2.519, 2.521, 17.932]]}, "structure_relaxed_in_r2scan": {"lattice_angstrom": [[5.035, 0.0, 0.0], [0.0, 5.035, 0.0], [-0.003, 2.538, 31.944]], "species": ["Rh", "Rh", "Y", "Rh", "Rh", "Y", "C", "C", "C", "C", "C", "C", "C", "C", "C", "C", "C", "C", "C", "C", "C", "C", "C", "C", "C", "C", "C", "C", "C", "C", "C", "C", "C", "C", "C", "C", "C", "C", "C", "C", "C", "C", "C", "C", "C", "C", "C", "C", "C", "C", "C", "C", "C", "C", "C", "C", "C", "C", "C", "C", "C", "C", "C", "C", "C", "C", "C", "C", "C", "C", "C", "C", "C", "C", "C", "C", "C", "C", "C", "C", "C", "C", "C", "C", "C", "C", "C", "C", "C", "C", "Y", "Rh", "Rh", "Y", "Rh", "Rh", "Y", "Rh", "Rh", "Y", "Rh", "Rh", "Y"], "cartesian_positions_angstrom": [[1.255, 2.503, -12.951], [3.792, 2.503, -12.952], [0.006, -0.014, -12.079], [2.524, 1.275, -10.899], [2.526, 3.734, -10.9], [0.007, 2.504, -10.163], [1.752, 1.226, -8.843], [3.299, 3.783, -8.842], [1.751, 3.787, -8.845], [3.299, 1.223, -8.844], [3.678, 2.502, -8.03], [1.357, -0.011, -8.039], [1.37, 2.508, -8.028], [3.684, 5.022, -8.042], [0.003, -0.012, -7.232], [0.006, 2.507, -7.221], [2.523, -0.008, -7.025], [2.524, 2.516, -7.027], [5.04, 3.768, -6.295], [0.006, 1.241, -6.297], [2.521, 3.776, -6.174], [2.521, 1.25, -6.179], [3.795, 3.775, -5.343], [1.248, 1.251, -5.339], [3.798, 1.252, -5.342], [1.248, 3.773, -5.343], [3.792, 5.03, -4.448], [1.244, -0.009, -4.452], [3.792, 2.514, -4.451], [1.243, 2.515, -4.454], [2.518, 2.518, -3.561], [2.518, 0.0, -3.561], [0.0, 2.518, -3.561], [0.0, 0.0, -3.561], [2.518, 3.777, -2.67], [2.518, 1.259, -2.67], [0.0, 3.777, -2.67], [0.0, 1.259, -2.67], [3.777, 1.259, -1.78], [3.777, 3.777, -1.78], [1.259, 1.259, -1.78], [1.259, 3.777, -1.78], [3.777, 2.518, -0.89], [3.777, 5.036, -0.89], [1.259, 2.518, -0.89], [1.259, 5.036, -0.89], [0.0, 0.0, 0.0], [0.0, 2.518, 0.0], [2.518, 0.0, 0.0], [2.518, 2.518, 0.0], [0.0, 1.259, 0.89], [0.0, 3.777, 0.89], [2.518, 1.259, 0.89], [2.518, 3.777, 0.89], [1.259, 3.777, 1.78], [1.259, 1.259, 1.78], [3.777, 3.777, 1.78], [3.777, 1.259, 1.78], [1.259, 0.0, 2.67], [1.259, 2.518, 2.67], [3.777, 0.0, 2.67], [3.777, 2.518, 2.67], [2.518, 2.518, 3.561], [2.518, 0.0, 3.561], [5.036, 2.518, 3.561], [5.036, 0.0, 3.561], [5.039, 3.762, 4.45], [2.514, 3.762, 4.454], [-0.001, 1.273, 4.447], [2.521, 1.274, 4.453], [1.257, 3.759, 5.347], [3.781, 1.277, 5.344], [3.778, 3.761, 5.34], [1.255, 1.276, 5.338], [3.788, 5.036, 6.175], [1.263, 0.002, 6.174], [1.25, 2.516, 6.297], [3.785, 2.521, 6.296], [5.043, 5.038, 7.023], [2.526, -0.0, 7.023], [2.518, 2.517, 7.214], [0.0, 2.52, 7.233], [2.524, 1.155, 8.023], [0.003, 3.876, 8.037], [2.519, 3.879, 8.021], [0.005, 1.166, 8.039], [3.802, 0.778, 8.839], [3.798, 4.267, 8.836], [1.244, 0.776, 8.838], [1.242, 4.264, 8.84], [2.521, 2.521, 10.157], [3.751, 5.039, 10.894], [1.292, 0.004, 10.895], [0.004, 2.522, 12.074], [2.521, 3.771, 12.946], [2.521, 1.274, 12.946], [0.003, 0.005, 13.922], [1.26, 2.523, 14.969], [3.781, 2.523, 14.97], [2.52, 0.005, 15.969], [0.003, 1.266, 16.969], [0.003, 3.78, 16.969], [2.52, 2.524, 18.016]]}}], "notes_on_the_results": {"notes": ["the search could add or remove atoms at the chemical potentials given, as if from a reservoir, and the interface energy includes what that gained; had the two crystals been their only source, with pure elements left over, the same cells would give 4.09 J/m², or less if those elements reacted in turn"]}, "run_times": ["structure search with the learned potential PET-MAD, 4 runs (103 to 204 atoms): 664 to 1,247 s each on 16 vCPUs (AMD EPYC).", "r²SCAN relaxation in our DFT code, 2 runs (103 to 166 atoms): 134 to 338 s each on 16 vCPUs (AMD EPYC).", "r²SCAN single point in our DFT code (166 atoms): 621 s on 16 vCPUs (Intel Xeon).", "r²SCAN single point in our DFT code (103 atoms): 44 s on 16 vCPUs (AMD EPYC)."]}